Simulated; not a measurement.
{"formula": "GaV4Se8", "space_group": "F-43m", "property": "relaxed structure and ground state", "method": {"name": "vdW-DF2", "program": "VASP 6.6.1", "in_general": "The crystal is relaxed with density functional theory in VASP, a plane-wave PAW code, using vdW-DF2, a nonlocal van der Waals functional, with spin. DFT starts from a learned potential's guess (PET-MAD or PET-OMat) where that lies near the starting structure, and from the starting structure too where the guess goes far. A few collinear magnetic orders are tried wherever a moment survives, and the relaxation keeps the starting symmetry unless such an order lowers it. All this is at 0 K, for perfectly ordered crystals, without zero-point energy, spin–orbit coupling or a Hubbard U. VASP gives the energies, forces and stresses, and our own optimiser moves the atoms and the cell, with the stress corrected for the finite cutoff.", "caveats": ["This functional's exchange is a GGA's, which makes a magnetic insulator's gap far too narrow, or closes it. In our test rev-vdW-DF2 gave NiCl₂ 1.0 eV, where HSE06 gave 4.2.", "The ground state's runs didn't search the filling of the open d or f shell, so a state of lower energy, perhaps with a gap, may have been missed."]}, "notes": ["This functional's exchange is a GGA's, which makes a magnetic insulator's gap far too narrow, or closes it. In our test rev-vdW-DF2 gave NiCl₂ 1.0 eV, where HSE06 gave 4.2."], "structure": {"cell": {"a": 10.579}, "sites": [["Ga", "4a", 0, 0, 0], ["V", "16e", 0.3961, 0.3961, 0.3961], ["Se", "16e", 0.1371, 0.1371, 0.1371], ["Se", "16e", 0.6291, 0.6291, 0.6291]], "relaxed_in": "vdW-DF2", "starting_structure": "a measured one from the Crystallography Open Database", "before_relaxation": {"space_group": "F-43m", "cell": {"a": 10.135}, "sites": [["Ga", "4a", 0, 0, 0], ["V", "16e", 0.3966, 0.3966, 0.3966], ["Se", "16e", 0.1363, 0.1363, 0.1363], ["Se", "16e", 0.6322, 0.6322, 0.6322]]}}, "values": {"volume_Å3_per_atom": 22.77, "density_g_per_cm3": 5.08, "formation_energy_eV_per_atom": -0.702, "band_gap_eV": 0.0, "magnetic_order": "ferromagnetic", "net_spin_moment_μB_per_formula_unit": 5.0, "largest_atomic_spin_moment_μB": 1.23}, "measured": ["Measured at an unlisted temperature: a = 10.135 Å (Haeuseler et al., International Journal of Inorganic Materials 3, 409, 2001; COD 1526225). The relaxed volume is 13.7% larger. In the measured cell, the relaxed fractional coordinates put every atom within 0.06 Å of its measured place."], "notes_on_the_results": {"notes": ["Relaxed GaV₄Se₈: space group F-43m, 13 atoms in the primitive cell, 22.77 Å³ per atom, 5.08 g/cm³", "Neighbours: Ga has 4 Se at 2.51 Å [GaSe₄ tetrahedron]. V has 6 Se (3 at 2.49 and 3 at 2.78 Å) and 3 V at 3.11 Å [VSe₆ octahedron, uneven bonds, angles 75 to 102°]. Se1 has 1 Ga at 2.51 Å and 3 V at 2.78 Å. Se2 has 3 V at 2.49 Å.", "Formation energy: −0.702 eV per atom, from α-Ga (space group Cmce), bcc V (space group Im-3m) and trigonal Se (space group P3_121).", "Magnetism: ferromagnetic, with a net moment of 5.00 μB per formula unit (μ₀M = 0.197 T). The moments within atomic spheres, whose radii are about 0.4 of each atom's shortest bond and so grow with it, are V 1.23, Se1 −0.05, Se2 −0.09 μB.", "This is the lowest state found from six collinear starts. On the structure relaxed from parallel spins, rougher runs with fewer k-points give the states these energies in meV per V, by the share of V–V pairs that are opposed: parallel, 0; none at 3.11 Å, 2/3 at 4.37 Å and 2/3 at 6.51 Å, +8.5; 2/3 at 3.11 Å, none at 4.37 Å and 2/3 at 6.51 Å, +80; 2/3 at 3.11 Å, 2/3 at 4.37 Å and 2/3 at 6.51 Å, +86. With the full k-points, and relaxed only where that promised a gain, the best other state lies 8.5 meV per V higher. The list leaves out further states, from +87 up.", "The V ions lie on a symmetry axis with their d level partly filled, and no run started from a Jahn–Teller distortion that alternates from ion to ion. So vdW-DF2 could have missed a gap that needs such a distortion, or an order of the orbitals or charges.", "Band gap (vdW-DF2): none, or under 0.05 eV, as the valence and conduction bands touch or nearly do. They are at most 0.02 eV apart, and the search goes no further. The density of states at the Fermi level, averaged over about 0.1 eV, is 0.11 per eV per atom. Its spin polarisation is 100%, in favour of the minority spin. It is a half-metal: the majority spin has a gap of 0.78 eV, with the Fermi level 0.51 eV above the gap's lower edge."]}, "run_times": {"this_calculation": ["VASP, vdW-DF2 single point, 6 runs (13 atoms): from 39 s (16 k-points, spin-polarised, light settings) to 2.7 min (6×6×6 k-mesh, spin-polarised) on 16 vCPUs, summing to 11 min.", "VASP, vdW-DF2 single point, 4 runs (26 atoms, spin-polarised): from 3.1 min (54 k-points, light settings) to 9.1 min (108 k-points) on 32 vCPUs, summing to 22 min.", "The learned potential PET-OMat, finite-difference Hessian to precondition DFT's relaxation, 2 runs (13 atoms): 11 s each on 4 vCPUs (AMD EPYC).", "VASP, vdW-DF2 relaxation, 2 runs (13 atoms, 4×4×4 k-mesh, spin-polarised): 4.9 min (3 steps) and 6.0 min (4 steps) on 16 vCPUs.", "VASP, vdW-DF2 single point with band energies (13 atoms, 6×6×6 k-mesh, bands at 144 k-points, spin-polarised): 14 min on 16 vCPUs (AMD EPYC).", "Together these used 21 vCPU-hours."]}}